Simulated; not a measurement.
{"formula": "Nb4MoRu3", "space_group": "Pmmm", "property": "electric field gradients and quadrupole couplings", "method": {"name": "r²SCAN", "program": "dft", "known_error": "In our tests on 74 crystals, none a known magnet or with a U, 83 quadrupole couplings lay typically 10% from the measured ones, but small ones can be far off, and in four salts with nearly degenerate d orbitals Fe's Mössbauer splittings were mostly 1.6 to 3 times too large."}, "notes": ["The gradients are for atoms at rest. Vzz is the tensor's principal value of largest size. A coupling is the size of eQVzz/h, for the isotope's tabulated quadrupole moment Q (Stone, IAEA, INDC(NDS)-0833, 2021). A site's number counts its element's sites in the structure's order.", "The gradients are those of the magnetic state, whose order, uneven filling of the orbitals or slight distortion can give a site a gradient or an asymmetry that the structure's symmetry forbids. Where it makes a site's atoms differ, the largest is given. An NQR line leaves out the hyperfine field of that order, which would split it."], "caution": "Some of these results are doubtful; see the notes after them.", "values": {"sites": {"Nb1": {"Vzz_1e21_V_per_m2": -2.15, "asymmetry": 0.06, "Vzz_axis": "along b", "isotope": "93Nb", "quadrupole_coupling_size_MHz": 16.6, "highest_NQR_line_MHz": 2.77}, "Nb2": {"Vzz_1e21_V_per_m2": 1.28, "asymmetry": 0.58, "Vzz_axis": "along b", "isotope": "93Nb", "quadrupole_coupling_size_MHz": 9.94, "highest_NQR_line_MHz": 1.61}, "Nb3": {"Vzz_1e21_V_per_m2": 0.61, "asymmetry": 0.63, "Vzz_axis": "along b", "isotope": "93Nb", "quadrupole_coupling_size_MHz": 4.7, "highest_NQR_line_MHz": 0.758}, "Mo": {"Vzz_1e21_V_per_m2": -7.66, "asymmetry": 0.02, "isotope": "95Mo", "quadrupole_coupling_size_MHz": 4.07, "highest_NQR_line_MHz": 1.22}, "Ru1": {"Vzz_1e21_V_per_m2": 1.37, "asymmetry": 0.0, "isotope": "101Ru", "quadrupole_coupling_size_MHz": 15.3, "highest_NQR_line_MHz": 4.58}, "Ru2": {"Vzz_1e21_V_per_m2": 4.56, "asymmetry": 0.11, "isotope": "101Ru", "quadrupole_coupling_size_MHz": 50.7, "highest_NQR_line_MHz": 15.2}}}, "structure": {"cell": {"a": 3.209, "b": 4.469, "c": 8.919}, "sites": [["Nb", "1a", 0, 0, 0], ["Nb", "1c", 0, 0, 0.5], ["Nb", "2r", 0, 0.5, 0.246], ["Mo", "1f", 0.5, 0.5, 0], ["Ru", "1h", 0.5, 0.5, 0.5], ["Ru", "2s", 0.5, 0, 0.2574]], "relaxed_in": "r²SCAN", "starting_structure": "a calculated one from the Alexandria database"}, "ground_state": {"method": "r²SCAN", "program": "dft", "energy_above_hull_meV_per_atom": 37, "magnetic_order": "ferromagnetic", "kind_of_order_is_decided_in_this_method": false}, "notes_on_the_results": {"notes": ["At Nb2, a coarser mesh of k-points changes the gradient by 6%.", "At Nb3, a coarser mesh of k-points changes the gradient by 18%.", "By Löwdin's projections, Nb1's d orbitals hold 4.17 electrons, and dxy + dx²−y² − (dxz + dyz)/2 − dz² is −0.14, with z along the axis of Vzz; Nb2's d orbitals hold 4.11 electrons, and dxy + dx²−y² − (dxz + dyz)/2 − dz² is +0.04, with z along the axis of Vzz; Nb3's d orbitals hold 4.14 electrons, and dxy + dx²−y² − (dxz + dyz)/2 − dz² is +0.06, with z along the axis of Vzz. These counts move charge from anions to cations, so they compare only between sites with like neighbours, and to about 0.03 electron. A positive imbalance makes Vzz more positive, but uneven p orbitals, which aren't counted, often outweigh it.", "At Mo, Ru1 and Ru2, a coarser mesh of k-points may change the gradient by up to a quarter, or by 0.04 × 10²¹ V/m² where it is small.", "The remaining notes are on the crystal's structure and ground state.", "The magnetic order is undecided, since the lowest states are too close to rank with confidence. DFT often gives a metal weak moments that the real one lacks, so this one's may not be real."]}, "run_times": {"this_property": ["r²SCAN single point with electric field gradients, 2 runs (8 atoms, spin-polarised): 74 s (1,400 k-points) and 2.0 min (3,136 k-points) on 16 vCPUs (AMD EPYC).", "r²SCAN single point (8 atoms, 640 k-points, spin-polarised): 38 s on 16 vCPUs (AMD EPYC).", "Together these used 62 vCPU-minutes."]}}